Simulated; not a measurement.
{"formula": "CsTl2F7", "space_group": "Cmmm", "property": "effective masses", "method": {"name": "r²SCAN without spin–orbit coupling or phonons, as the bare bands' conductivity masses, averaged over each edge's carriers at 300 K", "program": "The DFT code and BoltzTraP2 26.3.1", "known_error": "We have no test on bands as narrow as its holes', whose masses depend strongly on the functional, and whose real carriers often hop as small polarons, while in our tests the electrons' masses of 12 semiconductors were 8% off HSE06's."}, "notes": ["A carrier's mass is the harmonic mean over directions.", "The distance to the next band is the least at one k-point, among the states within 0.1 eV of the edge.", "Spin–orbit coupling on its heavy atoms can change the masses markedly.", "Coordinates of k are in the reciprocal axes of the conventional cell.", "The remaining notes are on the crystal's structure and ground state.", "The gap of a halide in r²SCAN is typically 25 to 35% too narrow, by our tests."], "values": {"electron_mass_mₑ": 0.43, "electron_masses_by_direction_mₑ": {"along a": 0.37, "along c": 0.45, "along b": 0.5}, "electron_density_of_states_mass_mₑ": 0.43, "effective_density_of_conduction_states_at_300_K_per_cm3": 7e+18, "conduction_bottom_at": "Γ", "distance_to_the_next_conduction_band_eV": 2.44, "hole_mass_mₑ": 6.4, "hole_masses_by_direction_mₑ": {"along a": 4.2, "along b": 7.6, "along c": 10}, "hole_density_of_states_mass_mₑ": 15, "effective_density_of_valence_states_at_300_K_per_cm3": 1.4e+21, "valence_top_at": "zone-boundary point k = (0.5, 0.5, 0.5)", "distance_to_the_next_valence_band_eV": 0.0}, "structure": {"cell": {"a": 6.855, "b": 11.577, "c": 4.383}, "sites": [["Cs", "2a", 0, 0, 0], ["Tl", "4j", 0, 0.3088, 0.5], ["F", "2c", 0.5, 0, 0.5], ["F", "4i", 0, 0.2956, 0], ["F", "8q", 0.1891, 0.1465, 0.5]], "relaxed_in": "r²SCAN", "starting_structure": "a calculated one from the Alexandria database"}, "ground_state": {"method": "r²SCAN", "program": "dft", "energy_above_hull_meV_per_atom": 0, "magnetic_order": "none"}, "run_times": {"this_property": ["r²SCAN single point with band energies, 2 runs (10 atoms, 48 k-points): 10 s (bands at 33 k-points) and 12 s (bands at 60 k-points) on 4 vCPUs (Intel Xeon).", "r²SCAN single point with band energies, 4 runs (10 atoms, 48 k-points): from 5 s (bands at 320 k-points) to 8 s (bands at 279 k-points) on 16 vCPUs, summing to 27 s.", "BoltzTraP2, band interpolation and Boltzmann transport (10 atoms, 6 bands, 596 irreducible k-points): 17 s on 4 vCPUs (AMD EPYC).", "Together these used 9.8 vCPU-minutes."]}}